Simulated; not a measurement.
{"formula": "Cs3AgMn2Br8", "space_group": "P-3m1", "property": "band gap", "method": {"name": "HSE06, without phonons or spin–orbit coupling", "program": "dft", "known_error": "We have no test on such magnets, and in our tests on 44 magnetic insulators of 3d metals HSE06 missed the measured gap by 0.7 eV on average."}, "notes": ["Whether the gap is direct is judged in the zone of the magnetic cell, which is twice as large as the crystal's primitive cell and folds its bands.", "Excitations within a partly filled d shell can absorb light far below this gap.", "The remaining notes are on the crystal's structure and ground state.", "r²SCAN+U+rVV10 can choose the wrong magnetic order, or give one to a crystal that really has none."], "values": {"band_gap_eV": 3.75, "gap_type": "indirect, but nearly direct", "least_direct_gap_eV": 3.78, "sizes_of_the_largest_moments_within_atomic_spheres_μB": {"Mn": 4.37}}, "structure": {"cell": {"a": 7.633, "c": 9.996}, "sites": [["Cs", "1a", 0, 0, 0], ["Cs", "2d", "1/3", "2/3", 0.3839], ["Ag", "1b", 0, 0, 0.5], ["Mn", "2d", "1/3", "2/3", 0.7952], ["Br", "2d", "1/3", "2/3", 0.0396], ["Br", "6i", 0.1624, 0.8376, 0.6849]], "relaxed_in": "r²SCAN+U+rVV10 (U = 1.7 eV on Mn)", "starting_structure": "a calculated one from the Alexandria database"}, "ground_state": {"method": "r²SCAN+U+rVV10", "program": "dft", "energy_above_hull_meV_per_atom": 57, "band_gap_eV": 3.03, "magnetic_order": "antiferromagnetic"}, "run_times": {"this_property": ["HSE06 single point with band energies (28 atoms, 4 k-points, bands at 6 k-points, spin-polarised): 99 s on 32 vCPUs (Intel Xeon)."]}}